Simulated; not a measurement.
{"formula": "YbBi2O4I", "space_group": "P4/mmm", "property": "Bader charges", "method": {"name": "r²SCAN, with Bader's analysis of the density", "program": "our DFT code", "known_error": "In our tests on over 100 crystals, our DFT code's and VASP's mean charges of an element differed by 0.01 e in the median, and by about 0.3 e at most, in perchlorates, where our DFT code's match a calculation with all the electrons."}, "notes": ["A Bader charge is not an oxidation state: in a salt it's usually smaller, and in an alloy it also counts how the atoms share the space.", "Our own script averages the atoms' charges, and gives any maximum of the density on a bond between two like atoms of a non-metal or metalloid to those atoms.", "The values leave out spin–orbit coupling.", "The remaining notes are on the crystal's structure and ground state.", "r²SCAN binds trivalent Yb too weakly, by about 0.6 eV for each Yb atom beyond its usual error, and divalent YbCl₂ by 0.4, in our tests against measurement. It also puts Yb's filled 4f levels too high, which narrows the gap of a compound of divalent Yb or closes it.", "Beside the open 4f shell of trivalent Ce, Eu or Yb, the gap in r²SCAN usually opens at the 4f levels, and was 4 to 8 times too narrow in our tests on five oxides.", "With spin–orbit coupling a gap in r²SCAN is usually too narrow, so it needn't be nearer the real one than the gap without.", "r²SCAN can choose the wrong magnetic order, or give one to a crystal that really has none."], "structure": {"cell": {"a": 3.885, "c": 9.668}, "sites": [["Yb", "1a", 0, 0, 0], ["Bi", "2h", 0.5, 0.5, 0.2532], ["O", "4i", 0, 0.5, 0.1393], ["I", "1b", 0, 0, 0.5]], "relaxed_in": "r²SCAN", "starting_structure": "a measured one from the Crystallography Open Database"}, "values": {"mean_charges_e": {"Yb": 2.2, "Bi": 1.83, "O": -1.3, "I": -0.65}, "mean_basin_volumes_Å3": {"Yb": 12.2, "Bi": 20.3, "O": 13.3, "I": 39.8}}, "ground_state": {"method": "r²SCAN", "program": "our DFT code", "energy_above_hull_meV_per_atom": 0, "magnetic_order": "antiferromagnetic"}, "run_times": {"this_property": ["Our DFT code, r²SCAN single point with Bader charges (16 atoms, 128 k-points, spin-polarised): 27 s on 16 vCPUs (AMD EPYC)."]}}